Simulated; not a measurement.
{"formula": "BiF3", "space_group": "Cmcm", "property": "effective masses", "method": {"name": "r²SCAN without spin–orbit coupling or phonons, as the bare bands' conductivity masses, averaged over each edge's carriers at 300 K", "program": "The DFT code and BoltzTraP2 26.3.1"}, "notes": ["A carrier's mass is the harmonic mean over directions.", "The distance to the next band is the least at one k-point, among the states within 0.1 eV of the edge.", "Spin–orbit coupling on its heavy atoms can change the masses markedly.", "Coordinates of k are in the reciprocal axes of the conventional cell.", "The remaining notes are on the crystal's structure and ground state.", "The crystal's relaxation began in space group Ama2 with 8 atoms in the primitive cell, and ended within 0.03 Å of the higher symmetry of space group Cmcm.", "Without spin–orbit coupling, the gap in r²SCAN of a compound of Pb, Bi or Po can be far wider than the real one, as it is in PbTe and Bi₂Te₃.", "With spin–orbit coupling a gap in r²SCAN is usually too narrow, so it needn't be nearer the real one than the gap without."], "caution": "Some of these results are doubtful; see the notes after them.", "structure": {"cell": {"a": 3.818, "b": 7.868, "c": 7.248}, "sites": [["Bi", "4c", 0, 0.2494, 0.25], ["F", "4c", 0, 0.968, 0.25], ["F", "8f", 0, 0.3358, 0.5732]], "relaxed_in": "r²SCAN", "starting_structure": "a guess, made by putting other elements into another crystal's structure, and relaxing or resizing it with learned potentials"}, "values": {"electron_mass_mₑ": 1.1, "electron_masses_by_direction_mₑ": {"along b": 0.77, "along a": 0.88, "along c": 4.2}, "electron_density_of_states_mass_mₑ": 2.0, "effective_density_of_conduction_states_at_300_K_per_cm3": 6.8e+19, "conduction_bottom_at": "near k = (0, 1, 0.2)", "distance_to_the_next_conduction_band_eV": 0.09, "hole_mass_mₑ": 3.4, "hole_masses_by_direction_mₑ": {"along c": 2.1, "along a": 4.4, "along b": 5.7}, "hole_density_of_states_mass_mₑ": 11, "effective_density_of_valence_states_at_300_K_per_cm3": 9.7e+20, "valence_top_at": "near k = (0.52, 0, 0.48)", "distance_to_the_next_valence_band_eV": 0.0}, "ground_state": {"method": "r²SCAN", "program": "dft", "energy_above_hull_meV_per_atom": 10, "magnetic_order": "none"}, "notes_on_the_results": {"notes": ["Two bands meet at the valence top, to within 5 meV.", "HSE06 puts the conduction bottom near k = (0, 1, 0.27), so the electrons' masses may differ from these.", "HSE06 puts the valence top near k = (0, 1, 0.27), so the holes' masses may differ from these.", "The remaining notes are on the crystal's structure and ground state.", "The crystal lies 10 meV per atom above another structure of this formula, in space group Pnma."], "on_the_method": {"known_error": "We have no test on bands as narrow as its holes', whose masses depend strongly on the functional, and whose real carriers often hop as small polarons."}}, "run_times": {"this_property": ["r²SCAN single point with band energies, 3 runs (8 atoms, 108 k-points): from 6 s (bands at 1 k-point) to 30 s (bands at 250 k-points) on 4 vCPUs (Intel Xeon), summing to 63 s.", "r²SCAN single point with band energies, 3 runs (8 atoms, 108 k-points): from 5 s (bands at 291 k-points) to 9 s (bands at 320 k-points) on 16 vCPUs, summing to 23 s.", "BoltzTraP2, band interpolation and Boltzmann transport (8 atoms, 4 bands, 603 irreducible k-points): 7 s on 4 vCPUs (AMD EPYC).", "Together these used 11 vCPU-minutes."]}}